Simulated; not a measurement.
{"formula": "Ag3NSeO3", "space_group": "R3c", "property": "refractive index and optical absorption", "method": {"name": "r²SCAN by independent particles, moved to HSE06's gap, without excitons, local fields, phonons or spin–orbit coupling", "program": "dft", "known_error": "In our tests on 54 crystals with direct gaps over 1.2 eV, it missed the refractive index measured below the gap by 3% on average, while Abbe numbers were about a quarter too high, and absorption near the edge was often only half the measured."}, "notes": ["The onsets share the error of HSE06's gap. In our tests on 80 compounds of Cu or Ag, HSE06 missed the measured gap by 0.35 eV on average, and was usually too narrow.", "The remaining notes are on the crystal's structure and ground state.", "r²SCAN puts Cu's and Ag's filled d levels too high, so such a compound's gap is typically 0.8 to 1.5 eV too narrow, and can close."], "caution": "Some of these results are doubtful; see the notes after them.", "values": {"refractive_index_at_long_wavelengths": 2.2, "electronic_permittivity": 4.84, "refractive_index_at_589_nm": 2.34, "refractive_index_at_589_nm_by_polarisation": {"across c": 2.35, "along c": 2.32}, "birefringence_at_long_wavelengths": 0.021, "birefringence_at_589_nm": 0.03, "abbe_number": null, "onset_of_direct_absorption_at_1_per_μm_eV": 2.27, "onset_above_band_gap_eV": 0.41, "onset_of_direct_absorption_at_10_per_μm_eV": 3.69, "direct_absorption_at_589_nm_per_μm": 0.62, "efficiency_of_an_ideal_solar_cell_0.5_μm_thick_by_direct_absorption_percent": 15.1}, "structure": {"cell": {"a": 8.459, "c": 11.563}, "sites": [["Ag", "18b", 0.061, 0.2615, 0], ["N", "6a", 0, 0, 0.068], ["Se", "6a", 0, 0, 0.2173], ["O", "18b", 0.0733, 0.2087, 0.2724]], "relaxed_in": "r²SCAN", "starting_structure": "a measured one from the Crystallography Open Database"}, "ground_state": {"method": "r²SCAN", "program": "dft", "energy_above_hull_meV_per_atom": 327, "magnetic_order": "none"}, "notes_on_the_results": {"notes": ["Every transition is moved up by 0.96 eV, which makes the least direct gap 2.01 eV, as in HSE06. The band gap in HSE06 is 1.86 eV, and without phonons nothing is absorbed between the two.", "The transition across r²SCAN's least direct gap, at Γ, is weak: its Kane energy 2|p|²/m is 0.14 eV, as a mean over polarisations (0.21 across c and 0.00 along c). That is summed over the 2 transitions within about 0.03 eV of the lowest. The first transition at that point whose mean Kane energy is 1 eV or more lies 2.16 eV higher.", "Some polarisation reaches 1 per μm at 2.12 eV, and at 2.80 eV all of them do, a spread of 0.67 eV. By axis, it is first reached at 2.12 eV across c and 2.80 eV along c.", "Up to 9 eV, the mean ε₂, smoothed, has peaks of 5.4 at 5.8 eV and 5.2 at 7.8 eV.", "Light of 589 nm lies above the direct gap, so the index there is the real part of a complex one, which we haven't tested and which can change fast with the wavelength. The mean index rises by 0.0733 from 656 to 486 nm, for an Abbe number of 18.3, which doesn't count, since the crystal absorbs at or near those wavelengths.", "Sunlight (AM1.5G) offers 18.1 mA/cm² above the band gap of 1.86 eV, of which a film 500 nm thick on a mirror, with no reflection at its front, absorbs 10.6. With only the radiative loss of a perfect absorber with that gap, a film's efficiency would be 15.1%."]}, "run_times": {"this_property": ["HSE06 single point (16 atoms, 80 k-points): 85 s on 16 vCPUs (Intel Xeon).", "r²SCAN single point with independent-particle optics, 2 runs (16 atoms, 175 k-points): 25 s (1 k-point for the optics, 22 empty bands) and 9.8 min (51 empty bands) on 4 vCPUs.", "Together these used 64 vCPU-minutes."]}}